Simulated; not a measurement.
{"formula": "CdS2", "space_group": "Pa-3", "property": "point defect", "of": {"defect": "As on S's site"}, "method": {"name": "r²SCAN supercell at one k-point, searched from several starting structures in PBEsol, corrected for its size, and set against HSE06's band edges", "program": "VASP 6.6.1, with our DFT code for the band edges and the permittivity, and pydefect 0.10.1 for the correction", "known_error": "Twenty-four acceptors' levels were 0.26 eV from measured ones on average, and mostly too deep; formation energies were 0.5 eV off for Schottky and Frenkel pairs, nearly all in halides, and a like calculation of neutral oxygen vacancies was 0.8 eV off."}, "notes": ["Charges from +1 to −1 were calculated, in a supercell of 48 atoms whose images lie 11.0 Å apart. There, at one mean-value k-point, away from Γ, VASP relaxed ten defect structures with PBEsol, and then, with r²SCAN, the best at each charge that the defect held. A relaxation stops, often at its first step in the second functional, once it is predicted to gain under 4 meV more in the first or 8 meV in the second, and that gain is counted. One that runs out of steps may have up to 50 meV left. The size correction (after Kumagai and Oba) uses a static permittivity of 13.0.", "Only the nearest neighbours are listed, so longer bonds may be left out.", "The remaining notes are on the crystal's structure and ground state.", "The gap in r²SCAN is typically 20 to 30% too narrow, by our tests."], "caution": "Some of these results are doubtful; see the notes after them.", "structure": {"cell": {"a": 6.346}, "sites": [["Cd", "4a", 0, 0, 0], ["S", "8c", 0.4054, 0.4054, 0.4054]], "relaxed_in": "r²SCAN", "starting_structure": "a calculated one from the Materials Project"}, "values": {"host_band_gap_eV": 2.2, "stable_charges": [0, -1], "further_charges_may_be_stable": true, "transition_levels": [{"charges": "0/-1", "above_valence_band_eV": null, "below_conduction_band_eV": null}], "formation_energy_with_fermi_level_at_valence_band_top_eV": {"+1": 2.85, "0": null, "-1": 2.2}, "formation_energy_with_fermi_level_in_mid_gap_eV": 1.1, "growth_for_these_energies": {"favours_the_defect": "most", "chemical_potentials_from_elements_at_0_K_eV": {"As": -0.42, "S": 0.0}, "in_equilibrium_with": ["the phases into which the crystal would decompose, in its place", "elemental S", "solid As₂S₃ from the Materials Project"]}}, "ground_state": {"method": "r²SCAN", "program": "our DFT code", "energy_above_hull_meV_per_atom": 51, "magnetic_order": "none"}, "notes_on_the_results": {"notes": ["Aligned by the mean electrostatic potential, HSE06's valence-band top lies 0.39 eV below r²SCAN's, and its conduction-band bottom 0.21 eV above r²SCAN's, whose gap is 1.59 eV with the supercell's settings. Unless it is said below, a deep level stays put while those edges move, so its depth changes by that edge's shift.", "The level (0/−1) isn't settled: at a charge of 0, the search for a trapped hole found only one that is spread over many atoms, whose depth this method can't give. It isn't known whether the defect can turn positive.", "At a charge of −1, it has 1 S at 2.27 Å and 3 Cd at 2.63 Å, where S had 1 S at 2.08 Å and 3 Cd at 2.71 Å.", "At a charge of +1 it or the atoms near it can rearrange, but the best such structure that was found misses being stable by 0.71 eV where it comes nearest: it has 2 S at 2.20 to 2.29 Å, where S had 1 S at 2.08 Å, and lies 0.6 Å off the site, and one S atom has moved 0.9 Å towards the defect's site.", "These energies put the crystal 51 meV per atom above its competing phases of other formulas, so it is taken as level with them, which narrows the chemical potentials' range or fixes them.", "These further numbers aren't settled. A state at a charge of 0 isn't counted, since a carrier might trap itself more deeply. If it is counted, then by r²SCAN's own states, at +1, 0 and −1, (0/−1) lies 0.43 eV inside the valence band. A carrier in a wide orbital is counted from its band edge there, and moves with it from r²SCAN to HSE06. The energy of so spread a hole depends on the cell. At its one k-point, the perfect crystal's highest filled level lies 0.04 eV below the valence-band top.", "These numbers aren't settled, and are only for information. With the Fermi level at the valence-band top, the formation energy came out at 2.14 eV or less at a charge of 0. A bound isn't a run's energy, but that of the next charge with a weakly bound carrier added.", "No growth is in equilibrium with so unstable a crystal. Its own atoms' chemical potentials are on average 0.05 eV higher than those that are used, and one element's may be many times that, which would shift the formation energies, but not the levels."]}, "run_times": {"this_property": ["Our DFT code, r²SCAN single point (12 atoms, 54 k-points): 6 s on 4 vCPUs (Intel Xeon).", "Our DFT code, HSE06 single point with band energies (12 atoms, 54 k-points, bands at 2 k-points): 40 s on 16 vCPUs (AMD EPYC).", "Our DFT code, r²SCAN single point with band energies (12 atoms, 5×5×5 k-mesh, bands at 4 k-points): 6 s on 4 vCPUs (AMD EPYC).", "Our DFT code, r²SCAN DFPT Γ-point phonons, permittivity and Born charges with their ground state (12 atoms, 54 k-points, further k-points of its own for the field's response): 17 s on 16 vCPUs (AMD EPYC).", "pydefect, finite-size charge corrections, 10 runs: 2 to 3 s each on 4 vCPUs (AMD EPYC), summing to 28 s.", "Its runs, timed or not, include those on the perfect crystal, and any on an element, but not those behind its hull of competing phases."]}}